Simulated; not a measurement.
{"formula": "C11H15N3O7", "space_group": "P-1", "property": "Bader charges", "method": {"name": "r²SCAN+rVV10, with Bader's analysis of the density", "program": "our DFT code", "known_error": "In our tests on over 100 crystals, our DFT code's and VASP's mean charges of an element differed by 0.01 e in the median, and by about 0.3 e at most, in perchlorates, where our DFT code's match a calculation with all the electrons."}, "notes": ["Sites are numbered by element in the order of the structure's list, and are given only where an element's atoms differ by 0.05 e or more.", "A Bader charge is not an oxidation state: in a salt it's usually smaller, and in an alloy it also counts how the atoms share the space.", "Our own script averages the atoms' charges, and gives any maximum of the density on a bond between two like atoms of a non-metal or metalloid to those atoms.", "The remaining notes are on the crystal's structure and ground state.", "In a crystal of molecules, the gap in r²SCAN+rVV10 was typically 35 to 45% narrower than by G₀W₀ in our tests."], "structure": {"cell": {"a": 7.119, "b": 9.856, "c": 10.608, "alpha": 66.45, "beta": 79.69, "gamma": 72.02}, "sites": [["C", "2i", 0.0277, 0.2996, -0.0025], ["C", "2i", 0.1134, 0.851, 0.3356], ["C", "2i", 0.1748, 0.7281, 0.9846], ["C", "2i", 0.1797, 0.578, 0.3778], ["C", "2i", 0.1837, 0.6879, 0.4256], ["C", "2i", 0.2446, 0.423, 0.4581], ["C", "2i", 0.2532, 0.6483, 0.5593], ["C", "2i", 0.3132, 0.3765, 0.587], ["C", "2i", 0.3157, 0.4851, 0.6375], ["C", "2i", 0.4186, 0.8495, 0.8054], ["C", "2i", 0.4306, 0.9639, 0.8631], ["H", "2i", 0.0398, 0.3549, 0.0656], ["H", "2i", 0.0517, 0.3757, 0.8916], ["H", "2i", 0.1448, 0.1927, 0.0179], ["H", "2i", 0.126, 0.6133, 0.2774], ["H", "2i", 0.112, 0.922, 0.8088], ["H", "2i", 0.1821, 0.8979, 0.4743], ["H", "2i", 0.1812, 0.7936, 0.0448], ["H", "2i", 0.2125, 0.761, 0.7758], ["H", "2i", 0.2916, 0.6213, 0.0142], ["H", "2i", 0.3103, 0.0683, 0.8295], ["H", "2i", 0.3641, 0.2559, 0.6481], ["H", "2i", 0.4247, 0.9171, 0.9752], ["H", "2i", 0.4417, 0.8927, 0.6934], ["H", "2i", 0.4294, 0.0055, 0.1743], ["H", "2i", 0.4727, 0.2603, 0.153], ["O", "2i", 0.044, 0.8896, 0.2246], ["O", "2i", 0.1272, 0.9549, 0.3793], ["O", "2i", 0.1726, 0.3533, 0.2939], ["O", "2i", 0.2615, 0.7512, 0.5987], ["O", "2i", 0.2822, 0.1729, 0.4854], ["O", "2i", 0.3674, 0.5155, 0.8323], ["O", "2i", 0.4835, 0.2911, 0.8192], ["N", "2i", 0.2197, 0.8179, 0.8372], ["N", "2i", 0.2335, 0.3086, 0.4092], ["N", "2i", 0.3935, 0.4274, 0.7712]], "relaxed_in": "r²SCAN+rVV10", "starting_structure": "a measured one from the Crystallography Open Database"}, "values": {"mean_charges_e": {"C": 0.34, "H": 0.16, "O": -0.81, "N": -0.15}, "charges_of_unlike_sites_e": {"C1": -0.02, "C2": 1.68, "C3": 0.29, "C4": 0.01, "C5": -0.03, "C6": 0.28, "C7": 0.93, "C8": 0.03, "C9": 0.26, "C10": 0.29, "C11": -0.02, "H1": 0.04, "H2": 0.02, "H3": 0.03, "H4": 0.13, "H5": 0.5, "H6": 0.65, "H7": 0.08, "H8": 0.5, "H9": 0.07, "H10": 0.02, "H11": 0.16, "H12": 0.05, "H13": 0.07, "H14": 0.04, "H15": 0.06, "O1": -1.25, "O2": -1.21, "O3": -0.5, "O4": -1.21, "O5": -0.49, "O6": -0.5, "O7": -0.5, "N1": -1.12, "N2": 0.33, "N3": 0.33}, "mean_basin_volumes_Å3": {"C": 8.5, "H": 5.5, "O": 17.0, "N": 8.1}}, "ground_state": {"method": "r²SCAN+rVV10", "program": "our DFT code", "energy_above_hull_meV_per_atom": 352, "magnetic_order": "none"}, "notes_on_the_results": {"notes": ["The remaining notes are on the crystal's structure and ground state.", "Its volume ends 7% smaller than in the measured structure from which it began. The calculation leaves out thermal and zero-point expansion."]}, "run_times": {"this_property": ["Our DFT code, r²SCAN+rVV10 single point with Bader charges (72 atoms, 72 k-points): 26 s on 16 vCPUs (AMD EPYC)."]}}